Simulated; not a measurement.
{"material": "amorphous SiO₂/largely crystalline HfO₂ with an oxide layer of 75% Ga and 25% Y", "family": "dipole layers between amorphous silica and largely crystalline hafnia", "design": {"dopant": "Ga", "codopant": "Y", "share": 25}, "added_cations_1e14_per_cm2": {"Ga": 5.44, "Y": 1.81}, "method": "Learned potentials made this structure. NEP89 quenched the two films, and PET-MAD relaxed them, and then, with every mass set to 25 u, melted the middle of the stack at 5000 K, held it at 3200 K for 4.5 ps, cooled it to 1400 K in 9 ps and then to 100 K, and relaxed it. r²SCAN at 500 eV (PAW, Γ point, dipole correction) then relaxed it for up to 12 steps, towards 0.12 eV/Å. Atoms tagged 0 stayed where the potentials put them, and those tagged 2 moved as one body. The undoped stacks' and crystalline oxides' values were calculated beforehand in the DFT code, with the same PAW files. A threshold shift is the vacuum step of a blank, which is the same stack with a layer of HfO₂, less this stack's.", "check_against_measurements": "This method missed its check: for six elements, differences between mean shifts were 0.32 V off, where 0.25 was allowed and predicting no change gives 0.44. That supports a large change's direction, and not its size. The other quantities are unchecked. No measured shift was compared for Ga. Measured with Y alone, in other stacks: −0.14 V for 0.1 nm of its oxide, and −0.22 V for 0.7 nm (Zheng et al., IEEE Transactions on Electron Devices, 2022).", "limits": "There is no silicon channel, gate metal or fixed charge, and the layer was put at the interface by hand. The potentials have no explicit long-range electrostatics. PET-MAD's energies favour large dipoles more than r²SCAN's do, so it probably exaggerates differences between layers. The slab's free faces can set its gap. The melt's height is fixed by an assumed volume for each oxide, which the added thickness mostly repeats.", "note": "This is one small glass. Its step scatters from glass to glass by 0.6 to 1.2 V, depending on the layer, so only the mean of many is a prediction. A state's shares are as the DFT code divides it among the atoms, and another division would give other shares.", "zero_of_the_shifts": "The blank only adds HfO₂ to HfO₂, which should shift nothing, yet its vacuum step lies 0.26 ± 0.05 V from that of the stack with no layer, for an unknown cause. So the zero of these shifts is unsure by about that much, and those from the blank were mostly more negative than the measured ones. This layer's mean shift is negative from the blank and positive from the stack with no layer, so the calculation doesn't show which way it moves a threshold.", "threshold_shift_of_all_cells_V": {"mean": -0.03, "standard_error": 0.063, "cells": 128, "mean_from_the_stack_with_no_layer": 0.234}, "r2SCAN": {"vacuum_step_hafnia_less_silica_eV": -2.571, "slab_gap_eV": 2.948, "highest_filled_state_shares": {"O": 0.95, "Si": 0.04, "Hf": 0.0, "Y": 0.01, "Ga": 0.0}, "lowest_empty_state_shares": {"O": 0.4, "Si": 0.0, "Hf": 0.6, "Y": 0.0, "Ga": 0.0}, "threshold_shift_V": 1.603, "largest_force_left_eV_per_angstrom": 0.087, "dopants": {"Ga": {"effective_coordination_number": 4.39, "oxygen_bond_angstrom": 1.906, "share_of_its_oxygens_on_Si": 0.27, "share_of_its_oxygens_on_Hf": 0.77}, "Y": {"effective_coordination_number": 4.87, "oxygen_bond_angstrom": 2.249, "share_of_its_oxygens_on_Si": 0.3, "share_of_its_oxygens_on_Hf": 0.7}}, "Si_O_Si_bridges": 41, "oxygens_on_one_Si": 14, "O_O_bonds": 0}, "structure_from_the_learned_potentials": {"cell_angstrom": [10.5, 10.5, 29.0], "elements": "O O O Si O O Si O O Si Si Si O O Si Si O Si O Si O Si Si Si O O Si O Si O O O Si Si O O Si O O Si O O Si O O O O O O O O O O Si O Si Si O O Si O O O O O O O O Si O O O O Hf Hf O O O O O O O O Hf Hf O O Hf O O O Hf O O O O Hf Hf O O O O Hf O Hf O O O Hf O Hf Hf O O O O O Hf Hf Hf O O O Hf Hf O O Hf O Hf O O O Hf O Hf O O O O Hf O Hf O O O Y O O Ga O O O O O Ga O O Ga Y Ga Ga Ga O", "tags": "01101111001111000100001000001101110101111011110100001100111001111000101021211221222121121211111111222211122221221211122112212211122222112112221111111111111111111111", "positions_angstrom": [[9.99, 1.163, 5.458], [8.61, 1.877, 9.479], [5.996, 7.248, 13.463], [6.334, 0.602, 7.248], [10.077, 8.28, 9.438], [8.54, 5.647, 13.052], [8.5, 4.258, 12.169], [1.786, 2.328, 12.752], [8.33, 4.993, 7.95], [7.31, 4.896, 9.214], [10.226, 1.711, 9.333], [5.682, 7.496, 9.879], [8.35, 10.1, 10.686], [2.211, 7.718, 11.845], [10.016, 8.405, 7.839], [2.273, 7.023, 7.068], [2.165, 5.665, 6.17], [9.158, 1.362, 16.604], [5.89, 4.426, 8.534], [10.462, 2.546, 6.247], [2.137, 4.033, 8.239], [7.879, 7.685, 6.024], [4.268, 5.136, 11.329], [8.198, 4.75, 6.334], [9.816, 9.944, 7.338], [5.176, 10.099, 6.696], [4.969, 8.501, 6.918], [7.59, 0.715, 6.229], [6.093, 2.685, 12.078], [6.902, 6.483, 9.514], [8.616, 7.689, 7.462], [5.499, 4.166, 11.678], [1.765, 6.212, 12.017], [9.863, 9.503, 10.474], [2.608, 6.528, 8.593], [8.064, 4.418, 10.578], [9.007, 10.452, 6.013], [3.524, 4.37, 10.134], [4.626, 6.574, 10.702], [7.515, 0.782, 9.969], [9.938, 1.123, 12.681], [3.49, 7.952, 6.473], [9.711, 6.315, 13.959], [0.196, 0.204, 9.749], [9.992, 3.723, 12.445], [7.411, 9.482, 13.271], [8.546, 9.016, 5.261], [10.234, 8.987, 11.94], [6.987, 0.029, 8.613], [0.841, 7.789, 7.117], [8.214, 6.169, 5.491], [1.482, 3.083, 5.886], [6.15, 8.556, 11.029], [6.069, 8.716, 12.686], [6.249, 7.796, 6.18], [5.566, 3.624, 7.135], [2.316, 5.137, 9.402], [8.739, 2.88, 16.391], [5.038, 2.047, 13.089], [2.477, 4.132, 6.654], [10.492, 2.224, 7.83], [7.497, 3.128, 12.768], [6.425, 1.608, 10.861], [0.482, 2.553, 10.477], [3.126, 5.346, 12.495], [5.664, 2.043, 7.448], [4.088, 3.887, 6.507], [4.992, 8.235, 8.507], [0.312, 2.366, 12.103], [6.736, 4.058, 6.087], [1.266, 5.527, 10.598], [9.41, 3.754, 5.904], [3.597, 0.429, 21.725], [6.532, 0.557, 19.255], [2.184, 5.686, 22.21], [0.888, 8.43, 17.041], [4.873, 9.594, 19.283], [8.805, 2.187, 23.69], [8.807, 9.183, 23.691], [1.686, 5.776, 20.015], [1.069, 0.436, 21.925], [6.32, 3.938, 21.925], [0.747, 9.187, 23.737], [6.211, 5.572, 17.956], [10.101, 0.436, 23.317], [0.648, 6.146, 13.226], [3.18, 7.31, 18.268], [2.185, 9.186, 22.21], [0.266, 1.259, 16.485], [8.806, 5.688, 23.692], [8.049, 5.428, 17.455], [1.297, 4.03, 19.116], [7.629, 9.46, 20.029], [4.696, 9.468, 13.07], [7.769, 5.68, 20.101], [2.939, 0.405, 14.934], [1.235, 7.639, 18.966], [3.003, 0.445, 19.52], [8.848, 7.43, 21.733], [3.555, 9.184, 23.683], [8.849, 0.432, 21.734], [0.747, 2.187, 23.738], [1.48, 10.287, 16.191], [4.815, 1.61, 19.552], [3.289, 2.119, 13.979], [6.321, 0.438, 21.925], [3.596, 3.933, 21.727], [1.068, 3.936, 21.922], [4.848, 7.436, 23.312], [7.689, 2.026, 20.156], [7.437, 9.187, 22.218], [2.183, 2.187, 22.21], [9.8, 3.644, 18.975], [5.995, 2.186, 23.738], [8.702, 0.738, 18.108], [4.882, 5.631, 19.817], [6.258, 0.242, 17.312], [4.848, 0.435, 23.31], [10.101, 3.936, 23.316], [9.387, 9.872, 13.489], [2.405, 2.44, 20.091], [1.07, 7.435, 21.924], [6.322, 7.438, 21.927], [4.446, 3.636, 19.742], [4.848, 3.936, 23.311], [5.995, 5.686, 23.739], [3.209, 3.567, 15.195], [4.438, 7.577, 19.735], [5.147, 5.803, 16.303], [7.435, 2.187, 22.217], [3.554, 2.184, 23.68], [3.556, 5.687, 23.682], [0.748, 5.685, 23.737], [10.101, 7.435, 23.316], [0.988, 0.596, 19.088], [8.391, 7.508, 19.258], [3.598, 7.432, 21.726], [3.13, 10.408, 17.544], [10.111, 8.799, 19.712], [8.846, 3.934, 21.734], [7.436, 5.687, 22.219], [5.995, 9.188, 23.738], [9.723, 0.218, 19.756], [0.954, 4.549, 17.236], [9.914, 5.76, 15.535], [8.379, 8.349, 17.238], [2.889, 5.317, 16.24], [2.404, 9.037, 20.125], [8.538, 0.229, 15.533], [5.062, 7.173, 14.987], [9.355, 7.838, 14.501], [10.05, 6.685, 18.372], [5.669, 8.664, 16.034], [0.712, 9.64, 14.51], [3.224, 7.309, 15.013], [7.33, 9.532, 16.27], [6.299, 7.457, 18.744], [6.306, 3.72, 18.803], [9.566, 4.434, 16.954], [2.719, 8.88, 13.489], [8.118, 3.852, 19.661], [4.737, 9.607, 17.298], [9.826, 7.5, 16.416], [3.267, 4.1, 18.273]]}, "structure_after_r2SCAN": {"cell_angstrom": [10.5, 10.5, 29.0], "elements": "O O O Si O O Si O O Si Si Si O O Si Si O Si O Si O Si Si Si O O Si O Si O O O Si Si O O Si O O Si O O Si O O O O O O O O O O Si O Si Si O O Si O O O O O O O O Si O O O O Hf Hf O O O O O O O O Hf Hf O O Hf O O O Hf O O O O Hf Hf O O O O Hf O Hf O O O Hf O Hf Hf O O O O O Hf Hf Hf O O O Hf Hf O O Hf O Hf O O O Hf O Hf O O O O Hf O Hf O O O Y O O Ga O O O O O Ga O O Ga Y Ga Ga Ga O", "tags": "01101111001111000100001000001101110101111011110100001100111001111000101021211221222121121211111111222211122221221211122112212211122222112112221111111111111111111111", "positions_angstrom": [[9.99, 1.163, 5.458], [8.59, 1.845, 9.464], [5.706, 7.391, 13.277], [6.334, 0.602, 7.248], [10.091, 8.332, 9.446], [8.432, 5.835, 12.751], [8.489, 4.337, 12.104], [1.764, 2.358, 12.55], [8.33, 4.993, 7.95], [7.31, 4.896, 9.214], [10.203, 1.786, 9.314], [5.698, 7.515, 9.855], [8.419, 10.12, 10.796], [2.218, 7.751, 11.506], [10.016, 8.405, 7.839], [2.273, 7.023, 7.068], [2.165, 5.665, 6.17], [8.822, 1.79, 16.085], [5.89, 4.426, 8.534], [10.462, 2.546, 6.247], [2.137, 4.033, 8.239], [7.879, 7.685, 6.024], [4.262, 5.17, 11.338], [8.198, 4.75, 6.334], [9.816, 9.944, 7.338], [5.176, 10.099, 6.696], [4.969, 8.501, 6.918], [7.59, 0.715, 6.229], [6.129, 2.702, 12.117], [6.931, 6.495, 9.536], [8.616, 7.689, 7.462], [5.439, 4.143, 11.727], [1.739, 6.298, 11.859], [9.982, 9.593, 10.432], [2.608, 6.528, 8.593], [8.054, 4.343, 10.527], [9.007, 10.452, 6.013], [3.523, 4.407, 10.141], [4.684, 6.583, 10.711], [7.515, 0.761, 9.984], [9.778, 1.369, 12.411], [3.49, 7.952, 6.473], [9.574, 6.589, 13.612], [0.252, 0.31, 9.711], [10.013, 3.914, 12.446], [6.978, 9.689, 13.395], [8.546, 9.016, 5.261], [10.482, 9.249, 11.904], [6.987, 0.029, 8.613], [0.841, 7.789, 7.117], [8.214, 6.169, 5.491], [1.482, 3.083, 5.886], [6.119, 8.677, 10.945], [5.734, 8.858, 12.548], [6.249, 7.796, 6.18], [5.566, 3.624, 7.135], [2.31, 5.134, 9.379], [8.334, 3.302, 15.923], [5.146, 2.014, 13.164], [2.477, 4.132, 6.654], [10.492, 2.224, 7.83], [7.524, 3.22, 12.772], [6.468, 1.59, 10.921], [0.407, 2.756, 10.37], [3.067, 5.432, 12.462], [5.664, 2.043, 7.448], [4.088, 3.887, 6.507], [4.992, 8.235, 8.507], [0.279, 2.559, 11.979], [6.736, 4.058, 6.087], [1.214, 5.481, 10.536], [9.41, 3.754, 5.904], [3.267, 0.844, 21.198], [6.226, 0.957, 18.61], [1.854, 6.101, 21.683], [0.547, 8.87, 16.647], [4.585, 10.016, 18.754], [8.475, 2.602, 23.163], [8.477, 9.598, 23.164], [1.336, 6.164, 19.519], [0.739, 0.851, 21.398], [5.99, 4.352, 21.398], [0.417, 9.602, 23.21], [5.848, 5.959, 17.445], [9.771, 0.85, 22.79], [0.565, 6.37, 13.012], [2.839, 7.759, 17.804], [1.855, 9.601, 21.684], [-0.067, 1.776, 15.994], [8.476, 6.102, 23.165], [7.703, 5.859, 16.973], [0.948, 4.406, 18.628], [7.304, 9.888, 19.474], [4.308, 9.568, 12.756], [7.429, 6.095, 19.586], [2.709, 0.45, 14.65], [0.91, 8.032, 18.517], [2.702, 0.86, 19.035], [8.518, 7.845, 21.206], [3.225, 9.599, 23.156], [8.519, 0.846, 21.207], [0.416, 2.602, 23.211], [1.114, 10.733, 15.933], [4.505, 2.026, 19.0], [3.269, 2.116, 13.771], [5.991, 0.853, 21.398], [3.265, 4.348, 21.2], [0.737, 4.351, 21.395], [4.518, 7.851, 22.785], [7.338, 2.434, 19.629], [7.107, 9.602, 21.691], [1.853, 2.602, 21.683], [9.44, 4.048, 18.496], [5.664, 2.601, 23.211], [8.366, 1.155, 17.588], [4.546, 6.037, 19.285], [5.946, 0.611, 16.661], [4.518, 0.85, 22.784], [9.771, 4.35, 22.789], [9.136, 10.174, 13.19], [2.038, 2.816, 19.591], [0.74, 7.85, 21.397], [5.992, 7.852, 21.4], [4.113, 4.038, 19.22], [4.518, 4.351, 22.784], [5.665, 6.101, 23.212], [3.037, 3.5, 15.02], [4.132, 8.004, 19.21], [4.688, 6.031, 15.867], [7.105, 2.602, 21.69], [3.223, 2.599, 23.154], [3.225, 6.102, 23.155], [0.418, 6.1, 23.21], [9.77, 7.85, 22.789], [0.662, 0.936, 18.476], [8.026, 7.928, 18.639], [3.267, 7.847, 21.198], [2.846, 10.892, 17.111], [9.761, 9.201, 19.198], [8.516, 4.349, 21.207], [7.106, 6.102, 21.692], [5.665, 9.603, 23.211], [9.392, 0.613, 19.218], [0.619, 4.796, 16.74], [9.671, 6.133, 15.193], [8.009, 8.77, 16.619], [2.501, 5.415, 15.649], [2.079, 9.466, 19.629], [8.272, 0.651, 15.017], [4.547, 7.453, 14.642], [9.182, 8.131, 14.008], [9.735, 7.074, 17.863], [5.221, 8.924, 15.616], [0.322, 10.067, 14.284], [2.728, 7.518, 14.58], [6.91, 9.842, 15.406], [5.962, 7.85, 18.209], [5.96, 4.116, 18.285], [9.213, 4.806, 16.522], [2.192, 9.12, 13.092], [7.749, 4.265, 19.141], [4.393, 10.059, 16.723], [9.528, 7.909, 15.976], [2.896, 4.492, 17.802]]}, "run_times": ["melt and quench of 2 cells with the learned potential PET-MAD, 64 runs (164 atoms): 2,656 to 9,174 s each on 4 vCPUs (AMD EPYC, Intel Xeon).", "r²SCAN relaxation, 128 runs (164 atoms): 116 to 869 s each on 16 vCPUs (AMD EPYC, Intel Xeon).", "HSE06 single point, 4 runs (164 atoms): 796 to 1,583 s each on 16 vCPUs (Intel Xeon)."]}